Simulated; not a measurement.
{"formula": "Sc4Te5Se", "space_group": "C2/m", "property": "plasma frequency and Fermi velocity", "method": {"name": "r²SCAN+rVV10", "program": "The DFT code and BoltzTraP2 26.3.1", "known_error": "In our tests on 28 metals, its plasma frequencies missed the measured ones by 13% in the median and were mostly too high, most of all in the magnets Fe and FeSn, at 1.7 and 2.6 times the measured."}, "notes": ["BoltzTraP2 interpolated the bands from 12178 irreducible k-points. The sums over the Fermi surface are at 300 K, without spin–orbit coupling. The plasma frequency is Drude's, unscreened. All electrons are taken to have one mean free path λ, which isn't calculated. Correlations that make electrons heavier are left out."], "caution": "Some of these results are doubtful; see the notes after them.", "values": {"plasma_frequency_eV": 1.4, "rms_fermi_velocity_1e5_m_per_s": 3.47, "resistivity_times_mean_free_path_1e-16_ohm_m2": 92.6, "lowest_plasma_frequency_eV": 1.09, "highest_plasma_frequency_eV": 1.67, "resistivity_times_mean_free_path_along_best_axis_1e-16_ohm_m2": 69.5, "resistivity_times_mean_free_path_along_worst_axis_1e-16_ohm_m2": 124}, "structure": {"cell": {"a": 17.683, "b": 4.023, "c": 8.208, "beta": 102.94}, "sites": [["Sc", "4i", 0.1662, 0, 0.5882], ["Sc", "4i", 0.4974, 0, 0.2512], ["Te", "2a", 0, 0, 0], ["Te", "4i", 0.335, 0, 0.6698], ["Te", "4i", 0.3349, 0, 0.1662], ["Se", "2c", 0, 0, 0.5]], "relaxed_in": "r²SCAN+rVV10", "starting_structure": "a calculated one from the Alexandria database"}, "ground_state": {"method": "r²SCAN+rVV10", "program": "dft", "energy_above_hull_meV_per_atom": 90, "magnetic_order": "none"}, "notes_on_the_results": {"notes": ["The plasma frequency is 1.67 eV along b, 1.39 along c and 1.09 normal to the bc plane, with a root mean square of 1.40.", "The resistivity times λ is 69.5 × 10⁻¹⁶ Ω m² along b, 101 at 6° from c and 124 at 6° from the normal to the bc plane, with a harmonic mean of 92.6.", "In this method it has few carriers, whose number rests on a slight overlap of the bands, so these figures are only rough."]}, "run_times": {"this_property": ["r²SCAN+rVV10 single point with band energies, 19 runs (10 atoms, 160 k-points): from 11 s (bands at 82 k-points) to 61 s (bands at 1,739 k-points) on 16 vCPUs (AMD EPYC), summing to 12 min.", "BoltzTraP2, band interpolation and Boltzmann transport, 4 runs (10 atoms, 4 bands): from 2 s (82 irreducible k-points) to 7 s (1,453 irreducible k-points) on 4 vCPUs (Intel Xeon), summing to 14 s.", "BoltzTraP2, band interpolation and Boltzmann transport, 2 runs (10 atoms, 4 bands): 43 s (4,483 irreducible k-points) and 6.6 min (12,178 irreducible k-points) on 32 vCPUs (Intel Xeon).", "Together these used 7.2 vCPU-hours."]}}